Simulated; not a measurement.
{"formula": "RbGdP2S6", "space_group": "P-1", "property": "relaxed structure and formation energy", "method": {"name": "r²SCAN+rVV10", "program": "dft"}, "notes": ["The hull is built from a list of measured and predicted phases of these elements, in the same method. Most of those were relaxed by a learned potential and then loosely by DFT, which in a few left the potential's cell as it was.", "A label such as P1 counts that element's sites, in the structure's order.", "Our list of phases has no other structure of this formula, so none was compared.", "The gap in r²SCAN+rVV10 is typically 20 to 30% too narrow, by our tests.", "r²SCAN+rVV10 can choose the wrong magnetic order, or give one to a crystal that really has none."], "caution": "Some of these results are doubtful; see the notes after them.", "structure": {"cell": {"a": 7.207, "b": 7.301, "c": 9.216, "alpha": 93.41, "beta": 91.95, "gamma": 90.88}, "sites": [["Rb", "2i", 0.0205, 0.0836, 0.2514], ["Gd", "2i", 0.4763, 0.6161, 0.2539], ["P", "2i", 0.1489, 0.5235, 0.9683], ["P", "2i", 0.448, 0.8867, 0.5649], ["S", "2i", 0.1491, 0.4949, 0.7492], ["S", "2i", 0.2232, 0.7725, 0.058], ["S", "2i", 0.2207, 0.7807, 0.4526], ["S", "2i", 0.3188, 0.3326, 0.0525], ["S", "2i", 0.3546, 0.311, 0.4503], ["S", "2i", 0.4203, 0.0048, 0.7654]], "relaxed_in": "r²SCAN+rVV10", "before_relaxation": {"source": "a guess, made by putting other elements into another crystal's structure, and relaxing or resizing it with learned potentials", "space_group": "P-1", "cell": {"a": 7.287, "b": 7.516, "c": 9.239, "alpha": 94.9, "beta": 91.62, "gamma": 90.42}, "sites": [["Rb", "2i", 0.0245, 0.0951, 0.2504], ["Gd", "2i", 0.4745, 0.6182, 0.2551], ["P", "2i", 0.1483, 0.5234, 0.9697], ["P", "2i", 0.4467, 0.8925, 0.5653], ["S", "2i", 0.1525, 0.4918, 0.7514], ["S", "2i", 0.2196, 0.7659, 0.062], ["S", "2i", 0.2226, 0.7917, 0.4521], ["S", "2i", 0.3165, 0.3402, 0.0534], ["S", "2i", 0.3632, 0.3059, 0.4498], ["S", "2i", 0.4157, 0.0138, 0.7648]]}}, "values": {"formation_energy_eV_per_atom": -1.135, "energy_above_hull_meV_per_atom": 0, "cohesive_energy_eV_per_atom": 4.2, "band_gap_eV": 2.46, "gap_is_direct": false, "least_direct_gap_eV": 2.5, "density_g_per_cm3": 3.41, "volume_Å3_per_atom": 24.19, "magnetic_order": "ferromagnetic", "kind_of_order_is_decided_in_this_method": false, "net_moment_μB_per_formula_unit": 7.0, "dimensions_of_bonding": 3, "is_polar": false, "nearest_neighbours_Å": {"P–S": 2.01, "Gd–S": 2.82, "Rb–S": 3.2}, "neighbours": {"Rb": "8 S at 3.20 to 3.52 Å [1 more S at 4.10 Å]", "Gd": "8 S at 2.82 to 3.27 Å", "P1 and P2": "3 S at 2.01 to 2.04 Å and 1 P at 2.23 to 2.27 Å", "S1 and S6": "1 P at 2.01 to 2.02 Å, 1 Gd at 2.83 to 2.87 Å and 1 Rb at 3.23 to 3.33 Å", "S2 and S3": "1 P at 2.01 to 2.03 Å, 1 Gd at 2.82 to 2.87 Å and 2 Rb at 3.20 to 3.52 Å", "S4": "1 P at 2.04 Å, 2 Gd at 2.89 and 3.27 Å and 1 Rb at 3.44 Å", "S5": "1 P at 2.04 Å, 2 Gd at 2.96 and 3.09 Å and 1 Rb at 3.34 Å"}, "shortest_distances_of_other_pairs_Å": {"Gd–P": 3.4, "Rb–P": 3.8}, "lowest_mixture_of_other_formulas": [{"formula": "RbGdP2S7", "space_group": "P2_1/c", "share_of_atoms": 0.7, "formation_energy_eV_per_atom": -1.072, "structure_is_by_analogy": true}, {"formula": "Rb2GdP2S7", "space_group": "C2", "share_of_atoms": 0.218, "formation_energy_eV_per_atom": -1.206, "structure_is_by_analogy": true}, {"formula": "Gd2S3", "space_group": "Pnma", "share_of_atoms": 0.045, "formation_energy_eV_per_atom": -2.392, "structure_is_from": "the Materials Project"}, {"formula": "P", "share_of_atoms": 0.036}], "energy_above_that_mixture_meV_per_atom": -12}, "notes_on_the_results": {"notes": ["DFT reaches this structure both by itself and after a learned potential has taken the relaxation's first steps. No distortion of lower symmetry was looked for, except any that an order of spins or orbitals brings, so the crystal may be unstable against one.", "The lowest orders that were compared lie within 1 meV per magnetic atom of each other, so in this method the crystal would order only below about 10 K, if at all, unless other pairs of spins couple more strongly.", "Through its 8 S, Gd shares edges with 2 Gd and 3 P, and corners with 2 P. Through its 3 S, P1 shares edges with 2 Gd. Through its 3 S, P2 shares an edge with 1 Gd, and corners with 2 Gd. That count leaves out Rb.", "The formation energy is relative to bcc Rb, ferromagnetic hcp Gd, black P (measured enthalpies usually start from red P or else from white P, which lies higher) and orthorhombic S₈.", "The relaxed crystal is itself among the listed phases, one built by analogy with a form of NaErP₂S₆.", "The magnetic order is undecided, since the lowest states are too close to rank with confidence.", "The band gap runs from the top of the valence bands at the zone-boundary point k = (0.5, −0.5, 0) in the majority spin to the bottom of the conduction bands at the zone-boundary point k = (0.5, 0, 0) in the other. The least direct gap within one spin lies at the zone-boundary point k = (0.5, −0.5, 0). Here k is in the reciprocal axes of the conventional cell."], "on_the_method": {"known_error": "On compounds with a large volume per atom in our tests, it missed measured formation enthalpies by 0.06 eV per atom and volumes by 1.7% on average. Its competing phases and elements may have used any of our builds. Put on one zero, their energies agreed within 0.13 meV per atom in nine of ten, but about one magnetic run in fifty ended in another state."}}, "run_times": {"relaxation_and_ground_state": ["The learned potential PET-OMat, first guess at the structure, which DFT may not use (20 atoms): 12 s on 4 vCPUs (AMD EPYC).", "r²SCAN+rVV10 single point, 25 runs (spin-polarised): from 5 s (20 atoms, 18 k-points, light settings) to 68 s (40 atoms, 40 k-points) on 16 vCPUs, summing to 5.2 min.", "r²SCAN+rVV10 relaxation, 3 runs (20 atoms, spin-polarised): from 9 s (24 k-points, 2 steps) to 20 s (18 k-points, 9 steps) on 16 vCPUs (AMD EPYC), summing to 42 s.", "r²SCAN+rVV10 single point with band energies, 2 runs (20 atoms, 80 k-points, spin-polarised): 25 s (bands at 107 k-points) and 26 s (bands at 67 k-points) on 16 vCPUs (AMD EPYC).", "Together these used 1.8 vCPU-hours."]}}